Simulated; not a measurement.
{"fragment": "Al(N(CH3)2)I2", "formula": "AlC2H6NI2", "face": "η₂-CuAl(001)", "about": "Part of a network of reactions for the thermal atomic layer deposition of CuAl on itself. The slab was cut from the crystal at rev-vdW-DF2's lattice (a = 12.064, b = 4.085, c = 6.914 Å), and is 11.3 Å thick, with its lowest 70% of atoms held and Al and Cu outermost. That cell is monoclinic, with β = 124.9°. In rev-vdW-DF2 it had the lowest surface energy of 43 endings of 6 low-index faces that aren't polar, each in its smallest cell, at chemical potentials midway between those of the film's equilibria with its two neighbouring solids. In rev-vdW-DF2's tests of this slab with Cl, CO and an adatom, a finer k-mesh than the energies' moved an energy of adsorption by up to 0.02 eV (1.6%), a wider cell (where the site was the same) by 0.01 eV (1.1%), and more held layers by 0.05 eV (3.6%), where the percentages are of those energies' mean size. The film is taken to be this form of the crystal, though it may grow in another, or be amorphous.", "method": "Plane-wave PAW DFT. rev-vdW-DF2 made the structures and vibrations, from starts that learned potentials proposed, and r²SCAN+rVV10, optB88-vdW and RPBE are single points on those structures. optB88-vdW is close kin to rev-vdW-DF2, so their agreement shows little, and RPBE has no dispersion, so it binds large fragments too weakly. A star marks what is adsorbed. Each fragment is alone in its cell on a clean face, where a film that grows is crowded and rough. Energies are electronic, with no zero-point energy unless they say so. The slab is Al60Cu55, with its lowest 80 atoms held, in a cell of 1.23 nm² by 27.5 Å, with a dipole correction. Its k-mesh is 2×2 shifted for structures and 3×3 shifted for energies, which are extrapolated from a Gaussian smearing of 0.2 eV. Each energy had a search for lower electronic states. rev-vdW-DF2's also tested for a magnet, and the other methods have spin only where it found one. Free molecules and solids were relaxed in rev-vdW-DF2 too, in cells and meshes of their own, and each method has one cutoff for them and the slab. Atoms count as bonded within 1.22 times the sum of their covalent radii plus 0.1 Å, and hollows of different stacking aren't told apart. Wavenumbers are with the slab held still, so by the reduced mass the stretch of a bond to one of its atoms is too low, by up to about half where that atom is much the lighter.", "search": "The learned potential PET-MAD relaxed 112 starts, which were made by docking it at random sites. It then tried 96 changes to the lowest. Another learned potential relaxed 144 more starts. DFT relaxed 5 of the proposed structures.", "known_errors": ["Against 9 binding energies of H, O and small molecules on Ru, Rh and Ir, derived from measurements, the mean absolute error was 0.33 eV (29% of the mean size) in rev-vdW-DF2, 0.49 (43%) in r²SCAN+rVV10, 0.33 (29%) in optB88-vdW and 0.29 (25%) in RPBE. In rev-vdW-DF2, all of them were too strong. RPBE's error is mostly that of NH₃ and two alkanes, which it binds too weakly or not at all. In rev-vdW-DF2, 7 differences between them of over 0.2 eV (0.61 on average) were 25% off, and 100% had the right sign. So rev-vdW-DF2 missed our pass mark (0.2 eV and 25%, with differences under 50% off and 85% right in sign). Trends between faces are barely tested. No measured case had a halogen, a precursor or a large ligand, or was on Mo or a compound.", "In all 26 whole reactions that were checked against tabulated enthalpies (of metal halides, carbonyls and RuO₄), all four methods put the way from the gaseous precursor to the film too far uphill, by a mean 1.6 to 1.9 eV a molecule (47% to 57% of the mean size). Their spread doesn't show this error, and how it's shared among the steps is unknown.", "A random 75 early fragments were searched again, about three times as hard and from another seed. In rev-vdW-DF2 that found a state over 0.1 eV lower (3% of a mean formation energy) in 6 of them, by at most 0.8 eV. The larger ones among them had had about 50 to 65 starts on PET-MAD, where later ones have 112."], "first_starts_that_became_something_else_on_PET-MAD": {"Al(N(CH3)2)I* + I*": 5, "Al(N(CH3)2)* + 2 I*": 1}, "adsorption_energy_eV": {"reaction": "Al(N(CH3)2)I2(g) → Al(N(CH3)2)I2*", "rev-vdW-DF2": -2.8, "r²SCAN+rVV10": -2.98, "optB88-vdW": -2.91, "RPBE": -1.48, "range": "1.50 eV, 59% of their mean size (0.18 eV without RPBE)", "signs": "agree"}, "formation_energy_eV": {"reaction": "Al(solid) + 2 CH4(g) + NH3(g) + 2 HI(g) → Al(N(CH3)2)I2* + 3.5 H2(g)", "rev-vdW-DF2": -3.13, "r²SCAN+rVV10": -3.15, "optB88-vdW": -3.5, "RPBE": -1.29, "range": "2.21 eV, 80% of their mean size (0.37 eV without RPBE)", "signs": "agree"}, "desorption": {"about": "Whole, by detailed balance with an ideal gas, assuming that every collision sticks with no barrier, on 15 sites a nm². It may react sooner. The adsorbate's atoms vibrate harmonically on a rigid slab, with imaginary modes and those under 50 cm⁻¹ raised to that, which understates the entropy of what is loosely bound.", "°C": [200, 300, 400], "rev-vdW-DF2_zero_point_change_on_adsorbing_eV": 0.03, "free_energy_of_adsorption_at_10_Pa_eV": {"rev-vdW-DF2": [-1.3, -1.0, -0.7], "r²SCAN+rVV10": [-1.48, -1.18, -0.88], "optB88-vdW": [-1.4, -1.1, -0.81], "RPBE": [0.02, 0.32, 0.62]}, "log10_rate_constant_per_s": {"rev-vdW-DF2": [-10.2, -5.2, -1.7], "r²SCAN+rVV10": [-12.1, -6.8, -3.0], "optB88-vdW": [-11.3, -6.1, -2.5], "RPBE": [3.9, 6.4, 8.2], "range": [16.0, 13.2, 11.2], "range_without_RPBE": [1.9, 1.6, 1.3]}}, "in_rev-vdW-DF2": {"bonded": "Al to 2 Al and 1 Cu; N to 1 Al; I to 1 Al", "bonds_to_the_slab_Å": {"Al1–Cu(s)": [2.36], "Al1–Al(s)": [2.83, 3.1], "N6–Al(s)": [2.01], "I12–Al(s)": [2.83]}, "own_bonds_Å": {"Al1–N6": 1.99, "C2–N6": 1.48, "N6–C7": 1.48, "Al1–I11": 2.55, "Al1–I12": 2.72}, "bader_charge_e": -0.39, "bader_charges_e": {"Al1": 1.95, "C2": 0.28, "N6": -1.5, "C7": 0.29, "I11": -0.72, "I12": -0.74}, "work_function_eV": {"clean": 4.09, "with_it": 4.31}, "d_band_centre_of_the_bonded_atoms_when_clean_eV": -3.45, "largest_move_of_a_slab_atom_Å": 0.27, "wavenumbers_cm-1": "19 27 36 55 75 91 97 143 183 204 222 258 292 295 329 361 457 491 884 1013 1077 1092 1138 1203 1384 1411 1418 1430 1436 1448 2897 2905 2960 2963 2978 3016", "poses_and_their_eV_above_it_on_the_structures_mesh": [["Al to 2 Al and 1 Cu; N to 1 Al; I to 1 Al", 0.0], ["Al to 2 Al and 1 Cu; N to 1 Al; I to 1 Al", 0.02]], "structure_Å": "Al1 0.00 0.00 2.22; C2 1.93 2.08 2.61; H3 1.15 2.65 2.10; H4 1.76 2.18 3.70; H5 2.91 2.51 2.36; N6 1.88 0.65 2.21; C7 2.89 -0.09 2.99; H8 2.91 -1.15 2.69; H9 2.67 -0.03 4.07; H10 3.90 0.33 2.81; I11 -1.34 1.14 4.06; I12 0.10 -2.65 2.83; Al(s) 0.48 -2.18 0.06; Cu(s) -0.53 0.08 -0.09; Al(s) 1.98 0.32 0.22"}, "run_times": ["a search for a fragment's poses with the learned potential PET-MAD (127 atoms): 1,086 s on 16 vCPUs (Intel Xeon).", "relaxations with a learned potential, and not DFT (127 atoms): 38 s on one shared H100.", "rev-vdW-DF2 relaxation of a slab, 6 runs (115 to 127 atoms): 95 to 273 s each on 16 vCPUs (AMD EPYC, Intel Xeon).", "rev-vdW-DF2 single point on a slab, with a search for lower electronic states, 3 runs (115 to 127 atoms): 61 to 696 s each on 16 vCPUs (AMD EPYC, Intel Xeon).", "r²SCAN+rVV10 single point on a slab, with a search for lower electronic states, 2 runs (115 to 127 atoms): 171 to 606 s each on 16 vCPUs (AMD EPYC, Intel Xeon).", "optB88-vdW single point on a slab, with a search for lower electronic states, 2 runs (115 to 127 atoms): 118 to 266 s each on 16 vCPUs (Intel Xeon).", "RPBE single point on a slab, with a search for lower electronic states, 2 runs (115 to 127 atoms): 43 to 194 s each on 16 vCPUs (AMD EPYC, Intel Xeon).", "rev-vdW-DF2 force constants of an adsorbate by finite differences in the DFT code, 2 runs (127 atoms): 2,194 to 3,060 s each on 16 vCPUs (Intel Xeon)."]}